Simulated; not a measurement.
{"formula": "Cs3KOBr2", "space_group": "Immm", "property": "band gap", "method": {"name": "HSE06, without phonons or spin–orbit coupling, but for the values that name the coupling", "program": "dft", "known_error": "In our tests on 150 semiconductors to which it gave 1 to 4 eV, HSE06 missed the measured gap by 0.3 eV on average, and was up to about 1 eV too narrow in ionic ones."}, "structure": {"cell": {"a": 5.222, "b": 5.658, "c": 18.097}, "sites": [["Cs", "2a", 0, 0, 0], ["Cs", "4j", 0.5, 0, 0.3453], ["K", "2c", 0.5, 0.5, 0], ["O", "2d", 0.5, 0, 0.5], ["Br", "4j", 0.5, 0, 0.1392]], "relaxed_in": "r²SCAN+rVV10", "starting_structure": "a calculated one from the Alexandria database"}, "values": {"band_gap_eV": 1.83, "gap_type": "direct", "valence_top_at": "Γ", "conduction_bottom_at": "Γ", "least_direct_gap_eV": 1.83, "band_gap_with_spin_orbit_eV": 1.83}, "ground_state": {"method": "r²SCAN+rVV10", "program": "dft", "energy_above_hull_meV_per_atom": 40, "band_gap_eV": 0.95, "magnetic_order": "none"}, "notes_on_the_results": {"notes": ["Spin–orbit coupling doesn't change the gap in r²SCAN on this structure, and so is taken not to change HSE06's."]}, "run_times": {"this_property": ["HSE06 single point with band energies (7 atoms, 64 k-points, bands at 1 k-point): 12 s on 16 vCPUs (Intel Xeon).", "r²SCAN single point, 2 runs (7 atoms): 6 s (36 k-points) and 12 s (147 k-points) on 4 vCPUs (Intel Xeon).", "r²SCAN single point with band energies, 2 runs (7 atoms, 36 k-points): 7 s (bands at 4 k-points) and 12 s (bands at 62 k-points) on 4 vCPUs (Intel Xeon).", "r²SCAN+SOC single point with band energies (7 atoms, 36 k-points, with a search for the band edges over many further k-points): 6 s on 16 vCPUs (Intel Xeon).", "Together these used 7.3 vCPU-minutes.", "Of these, the runs added for a study of the band edges with spin–orbit coupling (methods run: r²SCAN, r²SCAN+SOC) used 4.1 vCPU-minutes.", "A calculation may also rest on runs that weren't added for it."]}}